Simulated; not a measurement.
{"formula": "Hf2Ag", "space_group": "I4/mmm", "property": "dilute substitutional solute", "of": {"solute": "Al"}, "method": {"name": "r²SCAN supercell, relaxed in a fixed cell and corrected for its strain", "program": "dft", "known_error": "In pure non-magnetic metals, plain r²SCAN missed 22 measured heats of solution by 0.13 eV on average and up to 0.5, 32 changes of volume by 0.6 Å³ and up to 3.8, with transition metals' the worst, and 18 bindings with a vacancy by 0.07 eV and up to 0.2, and all three heats at saturation were 0.3 to 0.7 eV too high; no compound was checked."}, "notes": ["One atom of Al took the place of one of Ag or Hf in a supercell of 54 atoms that repeats every 9.6 Å, and the atoms were relaxed in the fixed cell. Each of two unlike sites was calculated.", "The values leave out spin–orbit coupling."], "structure": {"cell": {"a": 3.206, "c": 11.943}, "sites": [["Hf", "4e", 0, 0, 0.3353], ["Ag", "2a", 0, 0, 0]], "relaxed_in": "r²SCAN", "starting_structure": "a calculated one from the Materials Project"}, "values": {"replaces": "Ag", "heat_of_solution_from_its_element_eV": -0.64, "chemical_potential_of_the_replaced_atom_for_that_heat_from_its_element_eV": -0.32, "heat_of_solution_at_saturation_eV": 0.4, "change_of_volume_Å3_per_solute_atom": 0.4}, "ground_state": {"method": "r²SCAN", "program": "dft", "energy_above_hull_meV_per_atom": 0, "magnetic_order": "none"}, "notes_on_the_results": {"notes": ["Its heat of solution on Ag is −0.64 eV, counted from fcc Al (space group Fm-3m), so dissolving it gives off heat. That is for the growth of the host that favours the solute most, with a chemical potential, counted from the element at 0 K, of −0.32 eV for Ag, in equilibrium with elemental Hf. The heat would be −0.13 eV on Hf, in the growth that favours each. So those differences needn't be site preferences. The Al prefers the site of Ag to that of Hf by 0.61 eV where the host is grown poorest in Ag, and the site of Ag to that of Hf by 0.32 eV where it is poorest in Hf. At saturation the heat on Ag is 0.40 eV, with chemical potentials, counted from the elements at 0 K, of −1.04 eV for Al and −0.32 eV for Ag, in equilibrium with elemental Hf and solid Hf₄Al₃ from the Materials Project. The higher the heat at saturation, the less dissolves.", "With the Al on Ag, relaxing moves the nearest atoms: 8 Hf by under 0.01 Å; 4 Ag by 0.03 Å inwards. The Al stays on the site, and as nearest neighbours has 8 Hf at 3.00 Å and 4 Ag at 3.17 Å. By the cell's stress and the host's bulk modulus, each atom of Al would swell the crystal by 0.4 Å³, or 2% of a mean atom's volume. This state has no moments, and no run started with one on the solute.", "On Hf the Al would change the volume by −7.1 Å³, and has 8 Hf at 2.96 to 3.18 Å and 4 Ag at 2.96 Å.", "No site between the atoms was calculated. Each cell was relaxed again after the Al had been pushed 0.3 Å off its place, so that no symmetry could hold it. That gained no more than 0.02 eV. A lower form may still have been missed. Zero-point motion and the entropy of vibrations are left out."]}, "run_times": {"this_property": ["Choice of a supercell: 3 s on 16 vCPUs (AMD EPYC).", "r²SCAN single point, 3 runs (3 atoms, 2,700 k-points): 12 to 16 s each on 4 vCPUs, summing to 41 s.", "r²SCAN single point, 4 runs (54 atoms): from 50 s (3×3×3 k-mesh, spin-polarised) to 3.3 min (150 k-points) on 16 vCPUs (AMD EPYC), summing to 7.4 min.", "r²SCAN relaxation in a fixed cell, 6 runs (54 atoms, 3×3×3 k-mesh): from 27 s (4 steps) to 4.6 min (5 steps) on 16 vCPUs, summing to 11 min.", "Together these used 4.9 vCPU-hours.", "Its runs, timed or not, include those on the perfect crystal, but not any shared ones behind its elements' energies and its competing phases."]}}